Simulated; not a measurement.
{"formula": "K2Mn3S4", "space_group": "P2/c", "property": "surface energy and band edges", "of": {"face": "(0 0 1)", "termination": "half a plane of K, with Mn at 0.14 Å beneath it as cut"}, "method": {"name": "r²SCAN on a slab, with HSE06 for the band edges that are marked so", "program": "dft", "known_error": "Magnets with a gap are untested, and on ten faces of other crystals ionisation energies were on average 0.8 eV too low in r²SCAN and 0.4 eV off in HSE06, and up to 1.7 and 1.1 too low."}, "notes": ["The slab was started in the crystal's magnetic order, and no other was tried at the face.", "The band edges are the crystal's own, and leave out the face's states in the gap.", "The moments are sizes, for each element's outermost atoms, however deep those lie. Each is within a sphere whose radius is about 0.4 of its atom's shortest bond, so a change in that bond at the face changes the value by that alone.", "The cut leaves half of one plane on each side, and a face that ends in a whole plane can have very different values.", "The slab's atoms weren't shaken in DFT, so any distortion that orders the orbitals at the face may have been missed. In our tests with a U on six faces whose ions have a choice of orbitals, shaking lowered two surface energies, by 12 and 23%.", "The slab is bare and stoichiometric. A learned potential (PET-OMat) chose its cut and starting positions, from which r²SCAN relaxed it, with its middle held. A reconstruction may have been missed.", "The remaining notes are on the crystal's structure and ground state.", "r²SCAN can choose the wrong magnetic order, or give one to a crystal that really has none."], "caution": "Some of these results are doubtful; see the notes after them.", "values": {"surface_energy_J_per_m2": 0.64, "ionisation_energy_eV": 5.03, "electron_affinity_eV": 2.9, "ionisation_energy_hse06_eV": 5.8, "electron_affinity_hse06_eV": 2.44, "gap_at_face_eV": 1.26, "filled_surface_states_above_valence_top_eV": 0.45, "empty_surface_states_below_conduction_bottom_eV": 0.42, "tensile_surface_stress_averaged_over_directions_N_per_m": -0.5, "outer_atoms_move_out_from_slab_middle_A": {"K": -0.08}, "moment_within_spheres_of_topmost_atoms_μB": {"Mn": 4.09}, "their_moment_within_spheres_in_the_crystal_μB": {"Mn": 3.95}}, "structure": {"cell": {"a": 7.211, "b": 5.718, "c": 11.077, "beta": 112.48}, "sites": [["K", "2a", 0, 0, 0], ["K", "2e", 0, 0.4872, 0.25], ["Mn", "2f", 0.5, 0.7504, 0.25], ["Mn", "4g", 0.4994, 0.2499, 0.0134], ["S", "4g", 0.291, 0.0236, 0.8307], ["S", "4g", 0.2912, 0.4756, 0.5653]], "relaxed_in": "r²SCAN", "starting_structure": "a calculated one from the Materials Project", "slab": {"atoms": 108, "thickness_A": 30.7, "surface_cell": {"a": 7.21, "b": 11.44, "gamma": 90.0}}}, "ground_state": {"method": "r²SCAN", "program": "dft", "energy_above_hull_meV_per_atom": 0, "magnetic_order": "antiferromagnetic"}, "notes_on_the_results": {"notes": ["Relaxing forms new Mn–S bonds of 2.59 Å in place of severed ones.", "It moves Mn atoms by up to 2.3 Å, so the values are of a face that has rearranged, and may no longer end as it was cut.", "The cut breaks 14.6 K–S (3.31 to 3.57 Å) and 9.7 Mn–S (2.39 Å) bonds per nm², besides 9.7 Mn–Mn (2.87 to 2.92 Å) contacts, for the two new faces together.", "Another cut of this face gives 0.63 J/m².", "The remaining notes are on the crystal's structure and ground state.", "Without a U, the gap in r²SCAN of a compound with moments on an open d shell can be several times too narrow."]}, "run_times": {"this_property": ["The learned potential PET-OMat, first guess at the structure, which DFT may not use (18 atoms): 14 s on 4 vCPUs (Intel Xeon).", "The learned potential PET-OMat, screening and relaxations of candidate slabs, 4 runs: from 2.5 min (at most 96 atoms, 1 face) to 5.2 min (at most 96 atoms, 16 faces) on 16 vCPUs (AMD EPYC), summing to 14 min.", "r²SCAN single point, 19 runs (spin-polarised): from 24 s (36 atoms, 6 k-points, cell with vacuum) to 7.6 min (54 atoms, 60 k-points, cell with vacuum) on 16 vCPUs (AMD EPYC), summing to 42 min.", "r²SCAN single point, 2 runs (18 atoms, 32 k-points, spin-polarised): 31 to 33 s each on 4 vCPUs (AMD EPYC).", "r²SCAN relaxation in a fixed cell, 9 runs (spin-polarised, cell with vacuum): from 37 s (36 atoms, 6 k-points, 4 steps) to 7.2 min (54 atoms, 28 k-points, 7 steps) on 16 vCPUs (AMD EPYC), summing to 30 min.", "r²SCAN single point with band energies, 3 runs (spin-polarised, cell with vacuum): from 2.8 min (54 atoms, 8 k-points, bands at 22 k-points) to 7.3 min (108 atoms, 6 k-points, bands at 17 k-points) on 16 vCPUs (AMD EPYC), summing to 16 min.", "r²SCAN single point with band energies (18 atoms, 18 k-points, bands at 1 k-point, spin-polarised): 24 s on 4 vCPUs (AMD EPYC).", "HSE06 single point with band energies (18 atoms, 18 k-points, bands at 4 k-points, spin-polarised): 42 s on 16 vCPUs (AMD EPYC).", "HSE06 single point, 4 runs (spin-polarised, cell with vacuum): from 2.8 min (36 atoms, 6 k-points) to 6.4 min (36 atoms, 8 k-points) on 16 vCPUs (AMD EPYC), summing to 20 min.", "Together these used 33 vCPU-hours.", "These runs were for 5 cuts of its faces together."]}}